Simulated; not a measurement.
{"formula": "MgW2O6", "space_group": "Pmn2_1", "property": "a calculation that gave no result", "of": {"calculation": "magnetocrystalline anisotropy", "settings": {"functional": "r2SCAN", "self-consistent": false}}, "method": {"name": "magnetocrystalline anisotropy, for the crystal as relaxed in r²SCAN+U (U = 3 eV on W)", "program": "dft"}, "notes": ["The remaining notes are on the crystal's structure and ground state.", "The gap in r²SCAN+U may be too narrow, but a U on Mo or W can also open a gap in a crystal that is really a metal.", "The magnetic orders were compared without spin–orbit coupling, which is strong on W, and can change which is lowest.", "r²SCAN+U can choose the wrong magnetic order, or give one to a crystal that really has none.", "A U can give moments to a compound with one d electron that really has none, as it does the metal SrVO₃, and VO₂, whose ions really pair."], "caution": "The crystal's structure or ground state is in some doubt; see the notes after the results.", "structure": {"cell": {"a": 7.517, "b": 5.439, "c": 5.093}, "sites": [["Mg", "2a", 0, 0.1779, 0], ["W", "4b", 0.2463, 0.7412, 0.0185], ["O", "2a", 0, 0.2707, 0.387], ["O", "2a", 0, 0.7946, 0.1304], ["O", "4b", 0.1824, 0.4463, 0.8584], ["O", "4b", 0.1914, 0.9839, 0.7499]], "relaxed_in": "r²SCAN+U (U = 3 eV on W)", "starting_structure": "a calculated one from the Alexandria database"}, "ground_state": {"method": "r²SCAN+U", "program": "dft", "energy_above_hull_meV_per_atom": 133, "magnetic_order": "antiferromagnetic"}, "notes_on_the_results": {"notes": ["The anisotropy is not settled, since r²SCAN loses the gap that the crystal has in its ground state; and since the spins' response to spin–orbit coupling could not be solved in second variation. The finest k-mesh has 192 points, with a smearing of 0.1 eV.", "The remaining notes are on the crystal's structure and ground state.", "Against the structure on which the magnetic orders were first compared, the lowest one's relaxation strains the crystal by up to 1.4% and shifts atoms by up to 0.07 Å."]}, "run_times": {"this_calculation": ["r²SCAN single point with force-theorem magnetic anisotropy, stopped by an error (18 atoms, 90 k-points, spin-polarised): 54 s on 16 vCPUs (AMD EPYC).", "r²SCAN single point, 4 runs (18 atoms, spin-polarised): from 26 s (90 k-points) to 54 s (192 k-points) on 16 vCPUs (AMD EPYC), summing to 2.7 min.", "pymatgen, Ewald sums of magnetic dipoles: 1 s on 4 vCPUs (AMD EPYC).", "Together these used 58 vCPU-minutes."]}}